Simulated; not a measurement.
{"material": "amorphous Zn₄₂Sn₃₂In₂₆ oxide", "family": "amorphous oxide semiconductors", "design": {"base": "Zn", "second": "In", "second_percent": 26, "third": "Sn", "third_percent": 32, "fourth": null, "fourth_percent": 0}, "nominal_atomic_percent": {"In": 10.61, "O": 59.18, "Sn": 13.06, "Zn": 17.14}, "method": "One cell of this glass, which learned potentials quenched from the melt and DFT then relaxed. One cell's values scatter about the glass's. Springs kept the hot anions from pairing. So fast a quench leaves more disorder than a real glass has, and the composition may really crystallise or unmix. VASP then calculated the cells in r²SCAN+rVV10 at one k-point, without spin. A cell counts as relaxed if no force is over 0.15 eV/Å. A learned potential proposes how the ions follow a strain or a field, and directions in which it slides are pinned. That can leave one cell's modulus a fifth too high. The moduli are Voigt's averages, an upper bound. Neighbours are counted within 1.32 times the cation's usual distance to its three nearest anions, and their means are over the cations. The mean bond length averages each kind of bond's median. The formation energy is from the elements' crystals and molecules, whose runs had their own cutoff and k-meshes, with no correction. The electrons' responses are plain r²SCAN's. ε∞ is from our DFT code, by perturbation theory on a 3×3×3 mesh, with the cells as VASP had relaxed them. The ions' part of κ is VASP's, with Born charges from a finite field at one k-point. The spectrum is VASP's, of independent electrons on a 3×3×3 mesh, with the empty bands raised by HSE06's shift. Tauc's line is fitted where α is 30,000 to 200,000 per cm, and no gap is given where it ends well below the cells' lowest transitions. The index is at 633 nm, from our DFT code's ε∞, with that spectrum's dispersion.", "check_against_measurements": {"summary": "Against measurements on dense films and bulk glasses of oxides and oxynitrides, this method's mean error, and its root-mean-square error in a change, were: density 1% low and 5% (45 cases); Young's modulus 18% low and 21% (29 cases); index 1% high and 3% (34 cases); dielectric constant κ 3% low and 37% (76 cases); Tauc gap 13% low and 23% (31 cases, and 1 with no value). Over amorphous materials of all sorts, they were 1% high and 2% for 50 bond lengths, and 1% high and 13% for 53 coordination numbers. No formation energy or thermal conductivity was compared. Those cases had ε∞ from VASP's finite field at one k-point, so the index and κ with our DFT code's ε∞ haven't been compared with measurements.", "properties": {"density": {"bar": "met", "least_change_taken_as_resolved": "12%"}, "Young's modulus": {"bar": "missed, with an error in a change of 21% (23% among films), against a bar of 11% and 64% for predicting no change", "least_change_taken_as_resolved": "26%"}, "refractive index": {"bar": "missed, with an error in a change of 4.1% among films, against a bar of 3.5% and 19% for predicting no change", "least_change_taken_as_resolved": "7%"}, "dielectric constant κ": {"bar": "missed, with an error in a change of 37% (45% among films), against a bar of 15% and 90% for predicting no change", "least_change_taken_as_resolved": "57%"}, "mean bond length": {"bar": "missed, with an error in a change of 2.7% among films, against a bar of 2% and 22% for predicting no change", "least_change_taken_as_resolved": "4%"}, "mean coordination number": {"bar": "missed, with an error in a change of 13% (15% among films), against a bar of 10% and 69% for predicting no change", "least_change_taken_as_resolved": "17%"}}}, "atoms_in_the_cell": {"In": 10, "O": 58, "Sn": 13, "Zn": 17}, "density_g_per_cm3": 6.216, "youngs_modulus_gpa": 96.928, "mean_coordination": 5.05, "mean_bond_length_angstrom": 2.061, "formation_energy_ev_per_atom": -1.672, "static_dielectric_constant": 14.121, "refractive_index": 2.175, "bulk_modulus_gpa": 98.2, "shear_modulus_gpa": 36.289, "electronic_dielectric_constant": 4.356, "hse06_gap_between_levels_at_gamma_ev": 1.952, "failures": [], "structure_from_the_learned_potential": {"cubic_cell_side_angstrom": 10.852, "positions_angstrom": {"In": [[0.827, 4.559, 3.072], [8.331, 4.942, 3.457], [3.654, 4.811, 1.191], [1.245, 7.993, 8.255], [8.943, 2.53, 0.713], [1.339, 0.912, 7.71], [9.988, 10.192, 1.307], [2.113, 7.8, 1.568], [5.74, 8.817, 5.78], [9.52, 10.346, 5.486]], "O": [[5.312, 9.605, 9.3], [10.577, 9.974, 3.559], [7.908, 8.799, 10.199], [0.21, 1.132, 1.746], [0.964, 2.977, 7.078], [3.597, 8.661, 5.896], [1.258, 2.699, 4.174], [5.799, 8.582, 3.709], [6.248, 2.402, 7.068], [0.695, 4.679, 9.164], [0.09, 8.318, 1.471], [1.498, 0.261, 5.638], [9.107, 5.345, 7.541], [4.726, 6.428, 4.94], [10.272, 10.707, 7.366], [2.285, 3.3, 1.891], [9.031, 2.785, 6.974], [9.887, 1.326, 4.569], [8.565, 3.229, 9.665], [2.224, 9.828, 8.377], [6.625, 4.87, 8.218], [7.818, 3.519, 2.042], [3.868, 4.098, 10.155], [2.384, 5.21, 4.373], [0.395, 1.799, 9.562], [3.101, 9.348, 0.659], [4.983, 4.602, 2.848], [4.126, 6.943, 1.628], [9.653, 8.171, 5.224], [7.87, 0.177, 8.774], [8.256, 0.522, 0.911], [4.553, 2.059, 1.571], [7.198, 8.17, 7.128], [9.166, 6.17, 10.64], [7.467, 10.398, 5.015], [10.763, 9.992, 10.221], [7.235, 6.389, 2.271], [5.777, 9.918, 1.236], [4.38, 2.521, 4.981], [7.66, 5.879, 5.326], [1.468, 7.264, 10.15], [1.625, 6.592, 6.824], [7.204, 3.283, 4.778], [5.226, 6.837, 9.723], [9.952, 8.013, 8.04], [2.708, 1.014, 0.051], [5.006, 10.819, 6.114], [1.632, 5.748, 1.416], [3.382, 1.453, 8.192], [6.198, 0.998, 3.299], [8.505, 8.91, 2.325], [6.029, 1.6, 10.068], [10.092, 4.478, 4.568], [2.869, 0.3, 3.272], [10.016, 6.109, 2.704], [10.684, 3.79, 0.891], [1.624, 7.856, 3.721], [3.769, 4.591, 7.141]], "Sn": [[10.528, 2.89, 5.589], [0.908, 0.772, 3.718], [0.254, 5.739, 10.758], [6.951, 10.047, 2.92], [10.426, 7.93, 3.375], [6.729, 10.627, 10.434], [2.716, 6.996, 5.197], [8.803, 7.029, 6.605], [7.549, 4.163, 6.571], [6.221, 1.481, 5.241], [9.352, 9.741, 8.88], [5.48, 6.625, 3.079], [1.255, 2.329, 0.431]], "Zn": [[3.24, 10.468, 5.176], [4.198, 10.579, 8.089], [4.144, 4.463, 4.901], [10.281, 3.261, 8.598], [3.94, 0.14, 1.528], [6.109, 2.823, 2.25], [8.256, 7.426, 0.942], [4.499, 8.244, 10.761], [8.159, 5.162, 9.367], [1.865, 10.216, 10.265], [1.902, 4.721, 7.648], [4.195, 2.719, 7.077], [4.237, 2.196, 10.3], [7.33, 2.079, 8.665], [6.49, 7.95, 8.908], [3.442, 2.284, 3.231], [4.775, 5.189, 8.783]]}}, "structure_relaxed_by_dft": {"cubic_cell_side_angstrom": 10.812, "positions_angstrom": {"In": [[0.826, 4.551, 3.058], [8.306, 4.918, 3.431], [3.659, 4.787, 1.18], [1.245, 7.971, 8.216], [8.914, 2.504, 0.699], [1.323, 0.918, 7.698], [9.954, 10.149, 1.294], [2.127, 7.776, 1.568], [5.726, 8.772, 5.777], [9.499, 10.302, 5.463]], "O": [[5.296, 9.55, 9.253], [10.546, 9.94, 3.528], [7.881, 8.766, 10.169], [0.213, 1.138, 1.724], [0.952, 2.974, 7.063], [3.579, 8.622, 5.899], [1.25, 2.704, 4.161], [5.78, 8.551, 3.704], [6.213, 2.418, 7.04], [0.715, 4.629, 9.183], [0.1, 8.274, 1.443], [1.475, 0.264, 5.622], [9.097, 5.291, 7.494], [4.725, 6.401, 4.959], [10.238, 10.667, 7.343], [2.275, 3.298, 1.88], [8.974, 2.747, 6.945], [9.83, 1.329, 4.535], [8.508, 3.241, 9.634], [2.218, 9.798, 8.331], [6.589, 4.917, 8.152], [7.801, 3.494, 2.03], [3.819, 4.079, 10.095], [2.395, 5.19, 4.336], [0.336, 1.789, 9.53], [3.102, 9.326, 0.667], [4.979, 4.576, 2.85], [4.129, 6.92, 1.641], [9.632, 8.128, 5.199], [7.841, 0.177, 8.731], [8.204, 0.505, 0.929], [4.538, 2.064, 1.547], [7.195, 8.134, 7.111], [9.128, 6.175, 10.573], [7.447, 10.357, 5.001], [10.721, 9.94, 10.173], [7.207, 6.357, 2.25], [5.756, 9.84, 1.222], [4.358, 2.5, 4.974], [7.616, 5.871, 5.285], [1.487, 7.237, 10.103], [1.582, 6.552, 6.792], [7.177, 3.263, 4.738], [5.245, 6.784, 9.759], [9.919, 7.969, 7.997], [2.675, 1.02, 0.039], [4.991, 10.773, 6.095], [1.646, 5.735, 1.413], [3.363, 1.457, 8.178], [6.154, 0.979, 3.283], [8.487, 8.858, 2.336], [6.005, 1.591, 10.02], [10.051, 4.498, 4.585], [2.857, 0.295, 3.265], [9.981, 6.075, 2.665], [10.627, 3.793, 0.919], [1.616, 7.823, 3.715], [3.748, 4.601, 7.103]], "Sn": [[10.481, 2.883, 5.566], [0.901, 0.78, 3.695], [0.249, 5.743, 10.739], [6.937, 10.006, 2.905], [10.384, 7.895, 3.346], [6.697, 10.582, 10.384], [2.704, 6.963, 5.19], [8.785, 6.981, 6.569], [7.509, 4.148, 6.531], [6.198, 1.466, 5.224], [9.309, 9.689, 8.837], [5.471, 6.593, 3.094], [1.244, 2.354, 0.408]], "Zn": [[3.225, 10.428, 5.159], [4.167, 10.522, 8.053], [4.142, 4.441, 4.892], [10.217, 3.271, 8.56], [3.927, 0.158, 1.519], [6.09, 2.811, 2.255], [8.21, 7.399, 0.929], [4.556, 8.236, 10.785], [8.106, 5.166, 9.331], [1.864, 10.166, 10.232], [1.885, 4.704, 7.643], [4.167, 2.719, 7.055], [4.202, 2.17, 10.207], [7.316, 2.07, 8.615], [6.47, 7.888, 8.875], [3.429, 2.29, 3.216], [4.744, 5.189, 8.753]]}}, "run_times": ["r²SCAN response to a field in our DFT code, 4 runs (98 to 103 atoms): 26 to 32 s each on one H100."]}